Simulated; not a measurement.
{"property": "the formation energy and dipole of a step, from a vicinal face", "crystal": "TiN, in the rock salt structure", "terrace": "N-ended (111)", "step": "the B step (close-packed, with a triangular microfacet)", "vicinal_face": "(331)", "PBEsol_sizes_ang": {"terraces' width": 6.02, "step's period": 2.98, "step's height": 2.43}, "series": ["The B step (close-packed, with a triangular microfacet) on N-ended TiN(111), by the terraces' width", "The B step (close-packed, with a triangular microfacet) between N-ended (111) terraces, on the (331) faces of rock salt crystals, by the crystal"], "method": "Plane-wave PAW DFT in VASP 6.6.1, in r²SCAN+rVV10, PBEsol, RPBE and LDA, with the datasets N and Ti_pv (made for PBE), a cutoff of 500 eV and 0.3 eV of first-order Methfessel–Paxton smearing, from which the energies are extrapolated to none. In rVV10, b is 11.95. PBEsol relaxed the atoms, keeping their symmetry, until no force passed 0.009 eV/Å, with rough real-space projectors and 40 k-points in the whole zone. Each method's energy is a single point on that structure, stretched to the method's own bulk lattice, on 207 k-points in PBEsol and as dense a mesh in the others. Each slab's energy includes a small correction for the truncation of its Ewald sum. The runs have no spin. There is no spin–orbit, zero-point or thermal term. No reconstruction was tried, though some real faces and edges have one.", "definitions": "A vicinal face is a regular staircase of terraces and steps, each one layer high. The step's energy is the face's energy less that of its terraces, for each period or length of step, so it includes the steps' interaction at this spacing. The terraces' part is read from a straight line through the energies of relaxed flat slabs of 3 to 11 layers, whose single points have 1369 k-points, at as many Ti atoms for the area projected on the terrace. That fit, and the mean that gives the terrace's work function, weight the thicker slabs more. The edge can end at different rows of atoms, and 2 such endings are given, from the lowest in PBEsol up. Each is the one that lacks fewest neighbours for its composition, of those in which each of the layer's planes ends in a whole row. Compositions that are off by 1.5 atoms or more in each period weren't tried, nor edges with a singly bonded atom. No edge with partly filled rows or swapped atoms was tried. An edge with more or less N has an energy that depends on the chemical potentials. It's given midway between the limits that the pure elements set at 0 K (with N as N₂ gas), and at each limit, though other compounds may narrow that range. This terrace's planes have each element in turn, and a layer is one of each. Its surface energy is given at the midway potentials too, where its other ending may be the lower. The dipole is the fall in the work function from the flat terrace's, times the face's area for each period of step and the vacuum's permittivity, and is positive with its positive end outward. Each slab was cut from the bulk crystal with a centre of inversion, so that its two faces are alike, and no atom is held. Lengths are in Å, and atoms are listed from the outermost in. Neighbours are those within 2.53 Å as cut. An atom's move and the mean change in its distances to them are from the slab as cut. Its d centre is the mean energy of its filled d states, relative to the Fermi level.", "known_errors": "This method missed our check against 13 measured step energies, some of which are free energies at high temperature. r²SCAN+rVV10's median error was 17% (PBEsol 11%, LDA 14%, RPBE 41%), within our mark of 20%, but only 61% of clearly different pairs came in the right order, where we asked for 80%. Its eight values on Cu, Ag, Pt and Pb were all within 20%, and two on TiN(100) within 31%. On Nb(110) it was five times the measured value, whose surface probably held oxygen. Its dipoles were 28% under the measured one on Cu(111), and 76% under on Pt(111). In PBEsol tests, steps' energies on Cu(111), Cu(100), Ru(0001), Mo(110) and Ir(111) stayed within ±1.5% in slabs 16 to 24 Å thick. Al's were up to 17% higher at 18 Å than at 24 Å with a denser k-mesh and wider smearing, and their dipoles were up to 3.5 times as large, or of the other sign. From 24 to 36 Å, four of Al's then stayed within ±3%, though their dipoles still moved by 10 to 28%. One on Ir(110) varied by ±9% from 18 to 30 Å, one on Pb(100) by ±10% from 18 to 24 Å, and one on Pb(111) by ±13% from 18 to 36 Å. On wide terraces of Cu and Ag, a k-mesh 1.7 times as dense each way moved them by 1 to 3%. Relaxing in each method moved those on Cu, Ru, Mo and TiN(100) by at most 0.5%. None of 13 steps found a lower structure when shaken in a cell twice as long.", "endings": [{"ending": "the first, in which the atom with fewest neighbours is N, with 3, and each period has 0.67 fewer N atoms than the crystal and its terraces would have", "step_energy_meV_per_period": {"r²SCAN+rVV10": -47, "PBEsol": -441, "RPBE": -335, "LDA": -478}, "step_energy_meV_per_ang": {"r²SCAN+rVV10": -15.5, "PBEsol": -148.1, "RPBE": -110.6, "LDA": -161.5}, "agreement": "The methods agree on its sign, and their range is 133% of their mean.", "step_energy_at_the_Ti-rich_limit_meV_per_period": {"r²SCAN+rVV10": -1410, "PBEsol": -1736, "RPBE": -1358, "LDA": -1930}, "step_energy_at_the_N-rich_limit_meV_per_period": {"r²SCAN+rVV10": 1317, "PBEsol": 855, "RPBE": 688, "LDA": 975}, "changes_in_PBEsol's_energy_per_period_in_numerical_checks": {"a slab about 13 Å thick in place of 18": "-10 meV (2%)", "a k-mesh about 1.25 times as coarse each way": "+1 meV (0%)", "the two flat slabs of the nearest thicknesses in place of the line through all": "+0 meV (0%)"}, "trial_with_spin": "In r²SCAN+rVV10, on the relaxation's k-mesh and begun with 1 μB on each transition-metal atom, the thinner slab kept no moment over 0.05 μB.", "vicinal_face's_surface_energy_J_per_m2": {"r²SCAN+rVV10": 3.247, "PBEsol": 3.203, "RPBE": 2.46, "LDA": 3.499}, "vicinal_face's_work_function_eV": {"r²SCAN+rVV10": 4.21, "PBEsol": 4.24, "RPBE": 4.03, "LDA": 4.53}, "step_dipole_debye_per_period": {"r²SCAN+rVV10": 1.545, "PBEsol": 1.435, "RPBE": 1.474, "LDA": 1.406}, "change_in_PBEsol's_dipole_on_the_thinner_slab": "-0.007 debye (0%)", "in_PBEsol": {"missing_neighbours_per_period_beyond_the_terraces'": 0.0, "fall_in_the_step's_energy_by_relaxation_meV_per_period": -1582, "slab": {"face": "(331)", "atoms": {"N": 18, "Ti": 17}, "thickness_in_the_terrace's_layers": 7.3, "cell_ang": [[2.978, 0.0, 0.0], [1.489, 6.489, 0.0], [0.0, 0.0, 28.4]], "upper_face's_atoms_that_lack_neighbours": ["N at 2.98 4.33 22.30; 3 neighbours; moved by +0.00 +0.23 -0.11; bonds -8.3%", "Ti at 2.98 6.16 21.69; 4 neighbours; moved by +0.00 +0.01 -0.23; bonds -6.3%; d centre -3.45 eV", "N at 1.49 1.67 21.37; 4 neighbours; moved by +0.00 -0.04 -0.08; bonds -3.4%"]}}}, {"ending": "the second, in which the atom with fewest neighbours is N, with 2, and each period has 0.33 more N atoms than the crystal and its terraces would have", "step_energy_meV_per_period": {"r²SCAN+rVV10": 2225, "PBEsol": 2252, "RPBE": 1924, "LDA": 2358}, "step_energy_meV_per_ang": {"r²SCAN+rVV10": 743.1, "PBEsol": 756.4, "RPBE": 635.7, "LDA": 797.7}, "agreement": "The methods agree on its sign, and their range is 20% of their mean.", "step_energy_at_the_Ti-rich_limit_meV_per_period": {"r²SCAN+rVV10": 2907, "PBEsol": 2900, "RPBE": 2435, "LDA": 3085}, "step_energy_at_the_N-rich_limit_meV_per_period": {"r²SCAN+rVV10": 1543, "PBEsol": 1604, "RPBE": 1412, "LDA": 1632}, "changes_in_PBEsol's_energy_per_period_in_numerical_checks": {"a slab about 13 Å thick in place of 18": "+13 meV (1%)", "a k-mesh about 1.25 times as coarse each way": "-1 meV (0%)", "the two flat slabs of the nearest thicknesses in place of the line through all": "-2 meV (0%)"}, "trial_with_spin": "In r²SCAN+rVV10, on the relaxation's k-mesh and begun with 1 μB on each transition-metal atom, the thinner slab kept up to 0.30 μB on an atom, and changed in energy by -48 meV for each period of step, with its terrace and all that lies beneath.", "vicinal_face's_surface_energy_J_per_m2": {"r²SCAN+rVV10": 5.109, "PBEsol": 5.436, "RPBE": 4.273, "LDA": 5.884}, "vicinal_face's_work_function_eV": {"r²SCAN+rVV10": 7.64, "PBEsol": 7.42, "RPBE": 7.26, "LDA": 7.68}, "step_dipole_debye_per_period": {"r²SCAN+rVV10": -0.23, "PBEsol": -0.2, "RPBE": -0.236, "LDA": -0.185}, "change_in_PBEsol's_dipole_on_the_thinner_slab": "-0.018 debye (9%)", "in_PBEsol": {"missing_neighbours_per_period_beyond_the_terraces'": 2.0, "fall_in_the_step's_energy_by_relaxation_meV_per_period": 181, "slab": {"face": "(331)", "atoms": {"N": 19, "Ti": 16}, "thickness_in_the_terrace's_layers": 6.9, "cell_ang": [[2.978, 0.0, 0.0], [1.489, 6.489, 0.0], [0.0, 0.0, 29.4]], "upper_face's_atoms_that_lack_neighbours": ["N at 3.72 5.54 23.40; 2 neighbours; moved by +0.00 +0.24 +0.01; bonds -14.4%", "N at 2.23 3.16 22.27; 3 neighbours; moved by +0.00 +0.25 -0.16; bonds -8.9%", "N at 0.74 0.57 21.29; 4 neighbours; moved by +0.00 +0.06 -0.17; bonds -4.2%"]}}}], "terrace's_surface_energy_J_per_m2": {"r²SCAN+rVV10": 3.543, "PBEsol": 3.849, "RPBE": 2.943, "LDA": 4.207}, "terrace's_work_function_eV": {"r²SCAN+rVV10": 7.19, "PBEsol": 7.03, "RPBE": 6.82, "LDA": 7.31}, "crystal's_formation_energy_eV_per_formula_unit": {"r²SCAN+rVV10": -4.09, "PBEsol": -3.89, "RPBE": -3.07, "LDA": -4.36}, "bulk_lattices_ang": {"r²SCAN+rVV10": {"a": 4.235}, "PBEsol": {"a": 4.211}, "RPBE": {"a": 4.28}, "LDA": {"a": 4.181}}, "doubts": ["Some of these results are doubtful; see the notes after them."], "notes_on_the_results": {"doubts": ["Of the second ending: The single points leave forces of up to 0.55 eV/Å in r²SCAN+rVV10 and 0.71 eV/Å in RPBE, so relaxing further in those methods would change the energy more than usual. In r²SCAN+rVV10, spin lowers the thinner slab by 48 meV for each period of step, so that method's values, which are without spin, aren't of its lowest state. The other methods weren't tried with spin. A distance between neighbours changes by 23% as the (331) slab relaxes, so its energy may include a rearrangement that the flat slabs can't make.", "The energy is negative in r²SCAN+rVV10, PBEsol, RPBE and LDA, by which the unreconstructed terrace may be unstable against forming steps."]}, "run_times": ["r²SCAN+rVV10 fit of a bulk lattice, in VASP, 2 runs (2 atoms): 189 to 1,588 s each on 16 vCPUs (AMD EPYC).", "PBEsol fit of a bulk lattice, in VASP, 2 runs (2 atoms): 48 to 453 s each on 16 vCPUs (AMD EPYC).", "RPBE fit of a bulk lattice, in VASP, 2 runs (2 atoms): 60 to 341 s each on 16 vCPUs (AMD EPYC).", "LDA fit of a bulk lattice, in VASP, 2 runs (2 atoms): 68 to 409 s each on 16 vCPUs (AMD EPYC).", "PBEsol relaxation of a slab, in VASP, 2 runs (35 atoms): 710 to 1,103 s each on 32 vCPUs (AMD EPYC).", "r²SCAN+rVV10 single point of a slab, in VASP, 2 runs (35 atoms): 1,959 to 2,296 s each on 32 vCPUs (AMD EPYC).", "PBEsol relaxation of a slab, in VASP, 11 runs (7 to 25 atoms): 176 to 2,213 s each on 16 vCPUs (AMD EPYC, Intel Xeon).", "r²SCAN+rVV10 single point of a slab, in VASP, 13 runs (7 to 25 atoms): 245 to 2,651 s each on 16 vCPUs (AMD EPYC).", "r²SCAN+rVV10 fit of a bond length, in VASP (2 atoms): 509 s on 16 vCPUs (AMD EPYC).", "PBEsol single point of a slab, in VASP, 4 runs (35 atoms): 470 to 1,063 s each on 32 vCPUs (AMD EPYC, Intel Xeon).", "PBEsol single point of a slab, in VASP, 12 runs (7 to 25 atoms): 128 to 1,113 s each on 16 vCPUs (AMD EPYC, Intel Xeon).", "PBEsol fit of a bond length, in VASP (2 atoms): 61 s on 16 vCPUs (AMD EPYC).", "RPBE single point of a slab, in VASP, 2 runs (35 atoms): 1,036 to 1,198 s each on 32 vCPUs (AMD EPYC).", "RPBE single point of a slab, in VASP, 13 runs (7 to 23 atoms): 121 to 1,559 s each on 16 vCPUs (AMD EPYC, Intel Xeon).", "RPBE fit of a bond length, in VASP (2 atoms): 78 s on 16 vCPUs (AMD EPYC).", "LDA single point of a slab, in VASP, 2 runs (35 atoms): 604 to 1,480 s each on 32 vCPUs (AMD EPYC).", "LDA single point of a slab, in VASP, 10 runs (7 to 23 atoms): 123 to 1,494 s each on 16 vCPUs (AMD EPYC).", "LDA fit of a bond length, in VASP (2 atoms): 56 s on 16 vCPUs (AMD EPYC)."]}